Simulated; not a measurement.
{"material": "amorphous SiO₂/largely crystalline HfO₂ with an oxide layer of 75% Sc and 25% Zr", "family": "dipole layers between amorphous silica and largely crystalline hafnia", "design": {"dopant": "Sc", "codopant": "Zr", "share": 25}, "added_cations_1e14_per_cm2": {"Sc": 5.44, "Zr": 1.81}, "method": "Learned potentials made this structure. NEP89 quenched the two films, and PET-MAD relaxed them, and then, with every mass set to 25 u, melted the middle of the stack at 5000 K, held it at 3200 K for 4.5 ps, cooled it to 1400 K in 9 ps and then to 100 K, and relaxed it. r²SCAN at 500 eV (PAW, Γ point, dipole correction) then relaxed it for up to 12 steps, towards 0.12 eV/Å. Atoms tagged 0 stayed where the potentials put them, and those tagged 2 moved as one body. The undoped stacks' and crystalline oxides' values were calculated beforehand in the DFT code, with the same PAW files. A threshold shift is the vacuum step of a blank, which is the same stack with a layer of HfO₂, less this stack's.", "check_against_measurements": "This method missed its check: for six elements, differences between mean shifts were 0.32 V off, where 0.25 was allowed and predicting no change gives 0.44. That supports a large change's direction, and not its size. The other quantities are unchecked. Measured with Sc alone, in other stacks: −0.05 V for a whole film of its oxide, with fixed charge taken out (Adachi et al., ECS Transactions 11(4), 157, 2007). No measured shift was compared for Zr.", "limits": "There is no silicon channel, gate metal or fixed charge, and the layer was put at the interface by hand. The potentials have no explicit long-range electrostatics. PET-MAD's energies favour large dipoles more than r²SCAN's do, so it probably exaggerates differences between layers. The slab's free faces can set its gap. The melt's height is fixed by an assumed volume for each oxide, which the added thickness mostly repeats.", "note": "This is one small glass. Its step scatters from glass to glass by 0.6 to 1.2 V, depending on the layer, so only the mean of many is a prediction. A state's shares are as the DFT code divides it among the atoms, and another division would give other shares.", "zero_of_the_shifts": "The blank only adds HfO₂ to HfO₂, which should shift nothing, yet its vacuum step lies 0.26 ± 0.05 V from that of the stack with no layer, for an unknown cause. So the zero of these shifts is unsure by about that much, and those from the blank were mostly more negative than the measured ones. This layer's mean shift is negative from the blank and positive from the stack with no layer, so the calculation doesn't show which way it moves a threshold.", "threshold_shift_of_all_cells_V": {"mean": -0.124, "standard_error": 0.065, "cells": 127, "mean_from_the_stack_with_no_layer": 0.14}, "r2SCAN": {"vacuum_step_hafnia_less_silica_eV": -2.114, "slab_gap_eV": 3.724, "highest_filled_state_shares": {"Si": 0.0, "O": 0.93, "Hf": 0.03, "Zr": 0.0, "Sc": 0.03}, "lowest_empty_state_shares": {"Si": 0.0, "O": 0.4, "Hf": 0.59, "Zr": 0.01, "Sc": 0.01}, "threshold_shift_V": 0.487, "largest_force_left_eV_per_angstrom": 0.707, "dopants": {"Sc": {"effective_coordination_number": 4.36, "oxygen_bond_angstrom": 2.044, "share_of_its_oxygens_on_Si": 0.37, "share_of_its_oxygens_on_Hf": 0.32}, "Zr": {"effective_coordination_number": 5.44, "oxygen_bond_angstrom": 2.106, "share_of_its_oxygens_on_Si": 0.23, "share_of_its_oxygens_on_Hf": 0.54}}, "Si_O_Si_bridges": 42, "oxygens_on_one_Si": 12, "O_O_bonds": 0}, "structure_from_the_learned_potentials": {"cell_angstrom": [10.5, 10.5, 29.0], "elements": "Si Si O O Si O O Si O Si Si Si O O O O Si Si O O O O Si O O O O O Si O Si O O O O O Si O Si O Si O O O O O O O O O Si O Si Si Si Si O Si O O O O O Si Si O O O O O O Si O O O O O O Hf O O O O O Hf O O Hf O Hf O O Hf O O O Hf Hf O Hf Hf O O Hf O O O O Hf Hf O Hf Hf Hf O O O O Hf O O O O O O O Hf O Hf Hf O O Hf O O O O Hf Hf Hf O Hf O O O O O O O Zr Sc Sc Sc O O O Sc O Sc Sc O O O Zr O", "tags": "100111101110010111010010101001011010100111000111111010001110000100111010112212212112222221111121121222211212222121211112221111112122212121211122111111111111111111111", "positions_angstrom": [[3.393, 2.599, 16.681], [10.06, 7.42, 6.492], [2.42, 7.739, 7.631], [3.462, 8.079, 9.996], [7.811, 9.714, 12.306], [0.791, 3.605, 9.595], [6.564, 4.455, 10.701], [6.4, 3.985, 7.039], [5.36, 9.602, 10.322], [1.894, 1.475, 12.12], [6.753, 2.323, 14.976], [7.18, 6.887, 6.186], [9.618, 8.591, 7.544], [3.142, 2.323, 12.703], [2.889, 2.609, 8.555], [0.686, 9.651, 10.24], [0.015, 3.716, 10.996], [7.827, 4.684, 9.764], [6.654, 5.325, 6.096], [8.214, 2.409, 14.292], [2.307, 5.9, 5.835], [6.117, 7.909, 5.455], [5.164, 5.072, 11.163], [0.992, 3.598, 7.029], [4.075, 4.466, 10.149], [8.722, 7.001, 5.626], [9.846, 7.662, 10.983], [6.251, 1.048, 8.603], [8.091, 9.01, 7.909], [4.889, 4.206, 12.514], [3.432, 8.661, 8.481], [2.402, 0.947, 10.679], [1.313, 0.446, 13.198], [0.709, 1.144, 8.476], [8.972, 3.789, 10.465], [4.889, 4.062, 7.608], [8.334, 7.719, 10.464], [2.571, 5.163, 8.309], [4.986, 8.916, 6.08], [1.205, 8.337, 12.634], [1.633, 0.195, 9.466], [5.117, 6.448, 14.602], [0.806, 8.001, 5.588], [0.138, 6.085, 7.253], [6.625, 2.439, 6.458], [5.563, 2.085, 13.856], [0.411, 2.247, 11.723], [9.22, 5.18, 14.948], [5.209, 1.775, 11.127], [8.083, 6.284, 9.83], [4.665, 8.273, 11.089], [2.778, 10.134, 8.474], [0.167, 8.913, 11.583], [1.266, 2.675, 8.364], [3.678, 4.028, 8.675], [6.469, 0.862, 6.978], [5.217, 6.695, 11.178], [4.746, 2.572, 12.522], [6.794, 0.976, 16.001], [7.447, 4.266, 8.238], [7.717, 10.283, 6.922], [4.834, 8.659, 7.687], [3.55, 8.438, 5.394], [6.012, 0.603, 10.279], [1.484, 5.181, 7.083], [7.299, 7.582, 7.672], [0.373, 4.832, 12.061], [8.074, 9.047, 9.514], [7.45, 8.21, 11.765], [5.354, 0.035, 6.053], [9.76, 0.732, 15.492], [2.321, 7.546, 6.016], [0.089, 9.652, 17.921], [7.958, 9.871, 17.797], [3.588, 4.416, 23.555], [6.033, 7.91, 23.603], [7.725, 0.862, 19.891], [6.353, 6.158, 21.791], [7.47, 0.91, 22.071], [2.471, 6.234, 17.862], [3.632, 6.155, 21.594], [3.436, 8.258, 15.4], [2.494, 7.816, 19.975], [8.887, 9.658, 21.594], [7.47, 4.41, 22.077], [8.841, 7.911, 23.552], [3.587, 0.911, 23.546], [2.222, 7.908, 22.072], [6.028, 0.906, 23.596], [1.114, 4.55, 18.113], [2.518, 1.28, 16.401], [10.421, 2.513, 17.81], [9.171, 9.74, 19.483], [7.632, 2.661, 18.06], [8.835, 0.912, 23.547], [2.531, 9.543, 18.083], [1.182, 7.967, 18.444], [10.135, 6.158, 23.18], [10.251, 7.952, 19.854], [2.222, 4.41, 22.077], [4.886, 9.656, 23.174], [6.352, 2.66, 21.788], [1.107, 9.659, 21.793], [6.468, 4.363, 17.816], [2.512, 2.993, 18.078], [6.032, 4.405, 23.606], [10.332, 6.447, 17.824], [8.88, 2.664, 21.594], [4.884, 6.157, 23.182], [2.218, 0.91, 22.075], [3.631, 2.666, 21.596], [9.015, 6.147, 19.488], [7.473, 7.908, 22.076], [3.886, 2.641, 19.565], [1.102, 6.158, 21.785], [10.286, 0.922, 19.713], [9.955, 8.333, 15.391], [7.697, 7.886, 19.709], [9.101, 2.633, 19.475], [8.839, 4.416, 23.552], [3.634, 9.656, 21.59], [1.101, 2.659, 21.785], [2.486, 0.969, 19.824], [4.988, 7.803, 19.605], [2.521, 4.508, 19.978], [10.206, 4.441, 19.558], [1.292, 0.839, 18.103], [7.765, 5.966, 17.781], [10.134, 9.658, 23.182], [3.864, 6.094, 19.425], [0.783, 7.906, 23.602], [0.778, 0.91, 23.604], [4.884, 2.659, 23.181], [5.149, 6.197, 17.57], [0.782, 4.406, 23.602], [7.71, 4.473, 19.908], [3.591, 7.909, 23.545], [3.967, 9.615, 19.458], [10.132, 2.659, 23.179], [6.433, 7.842, 18.034], [5.038, 4.322, 19.328], [6.464, 0.869, 18.101], [6.358, 9.657, 21.783], [8.881, 6.16, 21.594], [7.217, 7.99, 16.108], [7.35, 9.742, 13.866], [0.722, 4.399, 16.265], [0.341, 2.935, 14.271], [4.82, 2.306, 17.536], [8.448, 9.79, 15.701], [9.7, 3.051, 15.831], [0.512, 4.916, 14.049], [10.0, 1.341, 13.531], [3.564, 3.971, 15.869], [5.382, 9.598, 17.896], [6.549, 3.67, 15.924], [1.547, 8.346, 14.507], [1.848, 6.357, 14.681], [5.204, 8.352, 14.401], [8.968, 6.665, 16.091], [7.308, 0.407, 11.31], [9.473, 9.896, 12.332], [5.046, 0.93, 19.663], [3.61, 6.083, 15.71], [4.482, 8.713, 12.618]]}, "structure_after_r2SCAN": {"cell_angstrom": [10.5, 10.5, 29.0], "elements": "Si Si O O Si O O Si O Si Si Si O O O O Si Si O O O O Si O O O O O Si O Si O O O O O Si O Si O Si O O O O O O O O O Si O Si Si Si Si O Si O O O O O Si Si O O O O O O Si O O O O O O Hf O O O O O Hf O O Hf O Hf O O Hf O O O Hf Hf O Hf Hf O O Hf O O O O Hf Hf O Hf Hf Hf O O O O Hf O O O O O O O Hf O Hf Hf O O Hf O O O O Hf Hf Hf O Hf O O O O O O O Zr Sc Sc Sc O O O Sc O Sc Sc O O O Zr O", "tags": "100111101110010111010010101001011010100111000111111010001110000100111010112212212112222221111121121222211212222121211112221111112122212121211122111111111111111111111", "positions_angstrom": [[2.778, 2.968, 16.276], [10.06, 7.42, 6.492], [2.42, 7.739, 7.631], [3.457, 8.056, 9.975], [7.975, 9.968, 12.094], [0.775, 3.562, 9.603], [6.499, 4.442, 10.732], [6.4, 3.985, 7.039], [5.363, 9.625, 10.267], [1.635, 1.424, 12.16], [6.375, 2.528, 14.798], [7.18, 6.887, 6.186], [9.618, 8.591, 7.544], [2.897, 2.362, 12.537], [2.889, 2.609, 8.555], [0.619, 9.358, 9.809], [-0.047, 3.727, 10.957], [7.742, 4.714, 9.778], [6.654, 5.325, 6.096], [7.856, 2.622, 14.147], [2.307, 5.9, 5.835], [6.117, 7.909, 5.455], [5.115, 5.128, 11.172], [0.992, 3.598, 7.029], [4.055, 4.544, 10.12], [8.722, 7.001, 5.626], [9.756, 7.561, 11.011], [6.251, 1.048, 8.603], [8.091, 9.01, 7.909], [4.719, 4.229, 12.465], [3.432, 8.661, 8.481], [2.07, 0.696, 10.787], [1.091, 0.553, 13.42], [0.709, 1.144, 8.476], [8.918, 3.844, 10.442], [4.889, 4.062, 7.608], [8.236, 7.745, 10.524], [2.571, 5.163, 8.309], [4.986, 8.916, 6.08], [1.342, 8.549, 12.273], [1.539, 0.086, 9.385], [4.618, 6.583, 14.421], [0.806, 8.001, 5.588], [0.138, 6.085, 7.253], [6.625, 2.439, 6.458], [5.241, 2.085, 13.718], [0.227, 2.261, 11.75], [8.724, 5.544, 14.534], [5.026, 1.781, 11.02], [7.889, 6.328, 9.898], [4.643, 8.328, 11.048], [2.778, 10.134, 8.474], [0.168, 8.864, 11.265], [1.266, 2.675, 8.364], [3.678, 4.028, 8.675], [6.469, 0.862, 6.978], [5.221, 6.756, 11.239], [4.497, 2.606, 12.369], [6.443, 1.228, 15.836], [7.447, 4.266, 8.238], [7.717, 10.283, 6.922], [4.834, 8.659, 7.687], [3.55, 8.438, 5.394], [5.939, 0.654, 10.217], [1.484, 5.181, 7.083], [7.299, 7.582, 7.672], [0.367, 4.906, 11.916], [8.054, 9.041, 9.518], [7.466, 8.42, 11.841], [5.354, 0.035, 6.053], [9.581, 1.099, 15.682], [2.321, 7.546, 6.016], [-0.834, 9.871, 17.48], [7.124, 10.04, 17.59], [2.798, 4.783, 23.167], [5.243, 8.277, 23.215], [6.984, 1.164, 19.568], [5.563, 6.525, 21.403], [6.68, 1.278, 21.682], [1.791, 6.617, 17.517], [2.842, 6.522, 21.206], [3.091, 8.557, 15.202], [1.716, 8.249, 19.572], [8.097, 10.025, 21.206], [6.681, 4.776, 21.689], [8.051, 8.278, 23.163], [2.797, 1.278, 23.158], [1.432, 8.274, 21.684], [5.238, 1.273, 23.208], [0.413, 4.899, 17.818], [1.889, 1.652, 16.032], [9.722, 3.09, 17.467], [8.417, 10.053, 19.165], [6.868, 2.99, 17.871], [8.045, 1.28, 23.159], [1.647, 9.894, 17.582], [0.42, 8.271, 18.021], [9.345, 6.525, 22.792], [9.501, 8.273, 19.476], [1.432, 4.777, 21.689], [4.096, 10.023, 22.786], [5.562, 3.028, 21.4], [0.317, 10.026, 21.404], [5.788, 4.715, 17.53], [1.921, 3.492, 17.611], [5.242, 4.772, 23.218], [9.614, 6.713, 17.482], [8.091, 3.031, 21.206], [4.094, 6.524, 22.794], [1.428, 1.277, 21.687], [2.841, 3.033, 21.208], [8.278, 6.501, 19.117], [6.683, 8.275, 21.688], [3.119, 2.945, 19.173], [0.313, 6.525, 21.397], [9.525, 1.259, 19.139], [9.446, 8.588, 15.193], [6.908, 8.197, 19.419], [8.412, 3.004, 19.124], [8.049, 4.783, 23.164], [2.845, 10.023, 21.202], [0.312, 3.026, 21.397], [1.725, 1.332, 19.328], [4.212, 8.202, 19.205], [1.739, 4.877, 19.601], [9.454, 4.818, 19.297], [0.387, 1.138, 17.378], [7.058, 6.36, 17.389], [9.344, 10.025, 22.793], [3.151, 6.448, 19.06], [-0.007, 8.273, 23.214], [-0.012, 1.277, 23.216], [4.094, 3.026, 22.793], [4.471, 6.541, 17.262], [-0.008, 4.773, 23.214], [6.915, 4.896, 19.506], [2.801, 8.276, 23.157], [3.105, 10.025, 19.01], [9.343, 3.026, 22.791], [5.706, 8.26, 17.727], [4.277, 4.665, 18.976], [5.755, 1.184, 17.813], [5.568, 10.024, 21.395], [8.091, 6.528, 21.206], [6.636, 8.408, 15.69], [7.877, 10.429, 13.647], [0.236, 4.88, 15.918], [-0.18, 3.278, 14.09], [4.184, 2.644, 17.154], [8.156, 10.106, 15.681], [9.043, 3.696, 15.499], [0.169, 5.297, 13.821], [9.688, 1.548, 13.58], [3.006, 4.262, 15.372], [4.58, 9.969, 17.511], [6.18, 3.934, 15.65], [1.374, 8.877, 14.168], [1.369, 6.831, 14.415], [4.846, 8.462, 14.314], [8.335, 6.988, 15.707], [7.29, 0.59, 11.152], [9.594, 10.013, 11.849], [4.288, 1.266, 19.318], [3.035, 6.354, 15.459], [4.354, 8.905, 12.504]]}, "run_times": ["melt and quench of 2 cells with the learned potential PET-MAD, 64 runs (165 atoms): 1,986 to 4,777 s each on 4 vCPUs (AMD EPYC, Intel Xeon).", "r²SCAN relaxation, 128 runs (165 atoms): 116 to 967 s each on 16 vCPUs (AMD EPYC, Intel Xeon).", "HSE06 single point, 4 runs (165 atoms): 430 to 681 s each on 16 vCPUs (AMD EPYC)."]}